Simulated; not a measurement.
{"formula": "Rb4Au7Sn2", "space_group": "R-3m", "property": "Mössbauer parameters", "of": {"nucleus": "119Sn"}, "method": {"name": "r²SCAN", "program": "dft", "known_error": "In our tests its isomer shifts missed 27 measured ones by 0.12 mm/s on average, and its splittings were typically a quarter off, and too large for tin(II)."}, "notes": ["The parameters are for atoms at rest. Velocities are for the γ ray of 23.87 keV. The splitting has the sign of eQVzz, for the excited level's tabulated quadrupole moment Q of −132 mb (Stone, IAEA, INDC(NDS)-0833, 2021).", "The isomer shift is against CaSnO₃ or SnO₂, from the density at the nucleus by a straight line that is fitted to the measured shifts of 27 sites. How well it ranks similar crystals hasn't been tested.", "Spin–orbit coupling is left out, which can move the gradients at and beside Au and Sn. In our tests it moved some heavy elements' by next to nothing, and Bi's in Bi₂Se₃ by over half."], "structure": {"cell": {"a": 6.851, "c": 29.184}, "sites": [["Rb", "6c", 0, 0, 0.1877], ["Rb", "6c", 0, 0, 0.3157], ["Au", "3a", 0, 0, 0], ["Au", "18h", 0.1355, 0.8645, 0.077], ["Sn", "6c", 0, 0, 0.4502]], "relaxed_in": "r²SCAN", "starting_structure": "a measured one from the Crystallography Open Database"}, "values": {"sites": {"Sn": {"isomer_shift_mm_per_s": 1.8, "quadrupole_splitting_mm_per_s": -0.51, "Vzz_1e21_V_per_m2": 6.13, "asymmetry": 0, "Vzz_axis": "along c (towards a neighbouring Sn)"}}}, "ground_state": {"method": "r²SCAN", "program": "dft", "energy_above_hull_meV_per_atom": 0, "magnetic_order": "none"}, "notes_on_the_results": {"notes": ["By Löwdin's projections, Sn's valence shell holds 1.54 s and 3.17 p electrons, of which the p orbital along the axis of Vzz holds 0.95 electrons, and the two across it 1.11 each on average. These counts move charge from anions to cations, so they compare only between sites with like neighbours, and to about 0.03 electron. In our tests an imbalance of under 0.2 electron followed the gradient poorly. In a few test crystals an s electron was worth about +3.6 mm/s of shift, and a p electron −0.4."]}, "run_times": {"this_property": ["r²SCAN single point with electric field gradients (13 atoms, 500 k-points): 14 s on 16 vCPUs (AMD EPYC).", "r²SCAN single point with electric field gradients (13 atoms, 256 k-points): 25 s on 4 vCPUs (AMD EPYC).", "r²SCAN single point (13 atoms, 256 k-points): 43 s on 4 vCPUs (AMD EPYC).", "Together these used 8.3 vCPU-minutes."]}}